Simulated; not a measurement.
{"formula": "V4Al23", "space_group": "P6_3/mmc", "property": "vacancy", "of": {"defect": "V vacancy", "site": ["V", "2a", 0, 0, 0], "charge": 0}, "method": {"name": "r²SCAN supercell, relaxed in a fixed cell", "program": "dft", "known_error": "In 25 pure metals the vacancy's energy was 0.3 eV from the measured one on average and up to 1.1 eV off; no alloy or metallic compound was checked, and of magnetic compounds only two oxides, whose O vacancies were 0.3 and 0.9 eV too high."}, "notes": ["It is in a supercell of 162 atoms that repeats every 13.2 Å.", "In the compound the chemical potential of V is at most its element's, and wherever it is lower, the vacancy costs less by as much.", "An element's sites are numbered in the order in which the structure lists them."], "structure": {"cell": {"a": 7.622, "c": 16.919}, "sites": [["V", "2a", 0, 0, 0], ["V", "6h", 0.2197, 0.4394, 0.25], ["Al", "4f", "1/3", "2/3", 0.1151], ["Al", "6h", 0.874, 0.748, 0.25], ["Al", "12k", 0.1249, 0.2498, 0.1167], ["Al", "12k", 0.2102, 0.4204, 0.5297], ["Al", "12k", 0.459, 0.918, 0.6662]], "relaxed_in": "r²SCAN", "starting_structure": "a calculated one from the Materials Project"}, "values": {"formation_energy_with_its_atom_put_in_its_element_eV": 2.12, "the_same_with_no_atom_moved_eV": 2.36, "element_as": "bcc V (space group Im-3m)", "change_of_net_moment_muB": 0.0}, "ground_state": {"method": "r²SCAN", "program": "dft", "energy_above_hull_meV_per_atom": 21, "magnetic_order": "none"}, "notes_on_the_results": {"notes": ["Of the sites that DFT relaxed, the cheapest is V1.", "Relaxing moves the nearest atoms: 12 Al by 0.04 Å inwards on average.", "A learned potential (PET-OMat) gave DFT its first guesses, and found no other low minimum by pushing the atoms around this vacancy. Also relaxed: V2, 0.11 eV higher (its largest move is Al's 0.12 Å)."]}, "run_times": {"this_property": ["Choice of a supercell: 2 s on 16 vCPUs (AMD EPYC).", "The learned potential PET-OMat, relaxations of a supercell with a vacancy (161 atoms, 2 defect positions): 64 s on 16 vCPUs (AMD EPYC).", "r²SCAN relaxation in a fixed cell, 3 runs (2×2×2 k-mesh): from 53 s (162 atoms, 4 steps) to 85 s (161 atoms, 4 steps) on 16 vCPUs (AMD EPYC), summing to 3.3 min.", "r²SCAN single point, 9 runs: from 35 s (54 atoms, 300 k-points) to 6.2 min (161 atoms, 100 k-points) on 16 vCPUs (AMD EPYC), summing to 20 min.", "r²SCAN single point (54 atoms, 24 k-points): 25 s on 4 vCPUs (AMD EPYC).", "Together these used 6.4 vCPU-hours.", "Its runs, timed or not, include those on the perfect crystal, but not any shared ones behind its element's energy."]}}